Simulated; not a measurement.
{"formula": "La2MgPtO6", "space_group": "P2_1/c", "property": "point defect", "of": {"defect": "Mg vacancy"}, "method": {"name": "HSE06 supercell at one k-point, with the atoms held where r²SCAN left them after a search in PBEsol, and corrected for its size", "program": "VASP 6.6.1, with our DFT code for the band gap and the permittivities, and pydefect 0.10.1 for the correction", "known_error": "This sort of defect wasn't checked systematically, but donors' levels deeper than 0.1 eV were 0.3 eV from measured ones on average, and anion vacancies' 0.5 eV; it binds localised holes less deeply than our study in r²SCAN, by up to 2 eV in the widest gaps."}, "notes": ["Charges from +2 to −2 were calculated, in a supercell of 80 atoms whose images lie 11.2 Å apart. There, at one mean-value k-point, away from Γ, VASP relaxed 30 defect structures with PBEsol, and then, with r²SCAN, the best at each charge that the defect held. A relaxation stops, often at its first step in the second functional, once it is predicted to gain under 4 meV more in the first or 8 meV in the second, and that gain is counted. One that runs out of steps may have up to 50 meV left. The size correction (after Kumagai and Oba) uses a static permittivity of 18.6 to 19.2 by axis.", "In such a compound of Pt, HSE06's gap may be too wide as well as too narrow, and the levels' depths err with it.", "The remaining notes are on the crystal's structure and ground state.", "In our tests on compounds of Rh, Ir, Pd, Pt or Au with oxygen or a halogen, the gap in r²SCAN was typically 30 to 50% narrower than HSE06's, which may itself be too wide."], "caution": "Some of these results are doubtful; see the notes after them.", "values": {"host_band_gap_eV": 3.9, "stable_charges": null, "transition_levels": [{"charges": "0/-1", "above_valence_band_eV": null, "below_conduction_band_eV": null}, {"charges": "-1/-2", "above_valence_band_eV": null, "below_conduction_band_eV": null}]}, "structure": {"cell": {"a": 5.589, "b": 5.642, "c": 9.692, "beta": 125.23}, "sites": [["La", "4e", 0.2589, 0.0414, 0.7498], ["Mg", "2a", 0, 0, 0], ["Pt", "2d", 0.5, 0, 0.5], ["O", "4e", 0.1695, 0.0187, 0.2519], ["O", "4e", 0.2567, 0.7087, 0.0443], ["O", "4e", 0.3372, 0.2129, 0.0446]], "relaxed_in": "r²SCAN", "starting_structure": "a calculated one from the Open Quantum Materials Database"}, "ground_state": {"method": "r²SCAN", "program": "our DFT code", "energy_above_hull_meV_per_atom": 0, "magnetic_order": "none"}, "notes_on_the_results": {"notes": ["VASP then ran HSE06 on two of the defect's structures and on the perfect cell, with the atoms held. Those are the states that were stable in r²SCAN or might become so, and the hybrid hasn't tested any other charge. The valence-band top is the perfect cell's highest level, moved by r²SCAN's step from its k-point to the true top, and the gap of 3.9 eV is HSE06's by our DFT code. These values leave out spin–orbit coupling, which narrows the ground state's gap by 0.09 eV.", "As the Fermi level rises through the gap, the defect's charge seems to go from 0 to −1, then −2. (0/−1) isn't settled: at a charge of 0, a further hole may well be held like the one before it, but this method can't show by how much. (−1/−2) isn't settled: at a charge of −1, the study in r²SCAN, with self-interaction taken out, traps its hole, and the hybrid binds it less than that study does, and by under 0.6 eV if at all, on a structure from that study. It isn't known whether the defect can turn positive.", "Counting from the valence-band top, the study from r²SCAN's energies, in the same gap, has (0/−1) not settled; (−1/−2) at 0.70 eV. That study's energy at a charge of −1 isn't plain r²SCAN's, whose self-interaction tends to spread a carrier. The trapped hole's energy is taken from its orbital, as calculated in the same structure without that carrier.", "At a charge of −2, its 6 nearest O (at first 2.06 Å away) move about 0.1 Å outwards.", "With self-interaction taken out, the study in r²SCAN traps a hole 0.70 eV from the valence-band top, at a charge of −1. Methods can differ by half an eV or more on such a carrier, even on one structure.", "At a charge of +1 at least one starting structure didn't settle, or rearranged the whole cell, and is left out. At a charge of 0 or above, the vacancy's holes can bond the anions around it in many ways. So further starting structures brought those anions together, or moved one towards the empty site. The most promising new structures, if any, were also relaxed in r²SCAN, and count where it finds them clearly lower. A still lower one isn't ruled out.", "These further numbers aren't settled. A state at a charge of −1 isn't counted, since a carrier is bound less than in r²SCAN with its self-interaction taken out. If it is counted, then by HSE06's own states, at −1 and −2, (−1/−2) lies 0.38 eV above the valence-band top. The energy of so spread a hole depends on the cell. At its one k-point, the perfect crystal's highest filled level lies 0.16 eV below the valence-band top, and the hole gains up to 0.13 eV by exchange with itself.", "The study in r²SCAN has these doubts, which the hybrid hasn't tested. With the Fermi level at the conduction-band bottom, Pt on Mg's site and a distant vacancy of Pt together cost 1.5 eV less, so there this vacancy may turn into such a pair."]}, "run_times": {"this_property": ["Our DFT code, r²SCAN single point (20 atoms, 36 k-points): 13 s on 4 vCPUs (AMD EPYC).", "Our DFT code, HSE06 single point with band energies (20 atoms, 32 k-points, bands at 1 k-point): 1.9 min on 16 vCPUs (AMD EPYC).", "Our DFT code, r²SCAN single point with band energies (20 atoms, 72 k-points, bands at 4 k-points): 22 s on 4 vCPUs (AMD EPYC).", "Our DFT code, r²SCAN DFPT Γ-point phonons, permittivity and Born charges with their ground state (20 atoms, 75 k-points, further k-points of its own for the field's response): 63 s on 16 vCPUs (AMD EPYC).", "pydefect, finite-size charge corrections, 28 runs: 2 to 3 s each on 4 vCPUs, summing to 65 s.", "Its runs, timed or not, include those on the perfect crystal, and the semilocal search for the defect's structures."]}}